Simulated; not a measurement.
{"formula": "La3NbN4", "space_group": "Pmn2_1", "property": "band gap", "method": {"name": "HSE06, without phonons or spin–orbit coupling", "program": "dft", "known_error": "In our tests HSE06 left no gap in two magnets that are measured to have one of about 1 eV or more."}, "notes": ["The calculation keeps the crystal's symmetry, so it could miss a gap that needs orbitals or charges to order, or atoms to pair.", "The remaining notes are on the crystal's structure and ground state.", "r²SCAN can give a metal moments that are too large, or that the real one lacks, and can choose the wrong order."], "caution": "The crystal's structure or ground state is in some doubt; see the notes after the results.", "values": {"sizes_of_the_largest_moments_within_atomic_spheres_μB": {"La": 0.1}}, "structure": {"cell": {"a": 7.882, "b": 7.14, "c": 5.492}, "sites": [["La", "2a", 0, 0.1558, 0], ["La", "4b", 0.2494, 0.3461, 0.4969], ["Nb", "2a", 0, 0.8337, 0.5393], ["N", "2a", 0, 0.1088, 0.4779], ["N", "2a", 0, 0.8314, 0.8916], ["N", "4b", 0.2152, 0.7013, 0.471]], "relaxed_in": "r²SCAN", "starting_structure": "a calculated one from the Alexandria database"}, "ground_state": {"method": "r²SCAN", "program": "dft", "energy_above_hull_meV_per_atom": 75, "band_gap_eV": 0.0, "magnetic_order": "ferromagnetic", "kind_of_order_is_decided_in_this_method": false}, "notes_on_the_results": {"notes": ["Neither spin has a gap at the Fermi level in HSE06.", "The remaining notes are on the crystal's structure and ground state.", "The magnetic order is undecided, since a rougher run with opposed spins, which are slight within the atomic spheres, ended near or below parallel spins and wasn't followed up."]}, "run_times": {"this_property": ["HSE06 single point with band energies (16 atoms, 54 k-points, bands at 8 k-points, spin-polarised): 91 s on 16 vCPUs (AMD EPYC).", "PBEsol+U single point (16 atoms, 12 k-points, spin-polarised): 17 s on 4 vCPUs (AMD EPYC).", "HSE06 single point (16 atoms, 54 k-points, spin-polarised): 1.8 min on 16 vCPUs (Intel Xeon).", "Together these used 54 vCPU-minutes."]}}